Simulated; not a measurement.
{"formula": "AuGeSi", "space_group": "Amm2", "property": "Bader charges", "method": {"name": "r²SCAN, with Bader's analysis of the density", "program": "our DFT code", "known_error": "In our tests on over 100 crystals, our DFT code's and VASP's mean charges of an element differed by 0.01 e in the median, and by about 0.3 e at most, in perchlorates, where our DFT code's match a calculation with all the electrons."}, "notes": ["A Bader charge is not an oxidation state: in a salt it's usually smaller, and in an alloy it also counts how the atoms share the space.", "Our own script averages the atoms' charges, and gives any maximum of the density on a bond between two like atoms of a non-metal or metalloid to those atoms.", "Electrons between the atoms, as in an electride, count as an atom's unless the density has a maximum there.", "The values leave out spin–orbit coupling."], "structure": {"cell": {"a": 3.163, "b": 3.895, "c": 10.451}, "sites": [["Au", "2a", 0, 0, 0], ["Ge", "2b", 0.5, 0, 0.1932], ["Si", "2b", 0.5, 0, 0.8243]], "relaxed_in": "r²SCAN", "starting_structure": "a calculated one from the Alexandria database"}, "values": {"mean_charges_e": {"Au": -0.72, "Ge": -0.02, "Si": 0.74}, "mean_basin_volumes_Å3": {"Au": 27.8, "Ge": 20.7, "Si": 15.9}}, "ground_state": {"method": "r²SCAN", "program": "our DFT code", "energy_above_hull_meV_per_atom": 84, "magnetic_order": "none"}, "run_times": {"this_property": ["Our DFT code, r²SCAN single point with Bader charges (3 atoms, 3,234 k-points): 30 s on 4 vCPUs (AMD EPYC)."]}}